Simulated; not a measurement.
{"formula": "CuFeP2O7", "space_group": "P1", "property": "Raman spectrum", "method": {"name": "harmonic modes at Γ, from force constants by displacements in r²SCAN+U", "program": "The DFT code, with our own scripts for the modes and their symmetries", "known_error": "In our tests on 11 magnets with a gap, ten of them with a U, half of 62 measured Raman lines were met within 1.2%, and nine in ten within 3.8%."}, "notes": ["Only a few kinds of bond are examined in naming a mode's motion, so it may also stretch others.", "The lines' areas aren't calculated.", "Scattering by magnons is left out.", "The remaining notes are on the crystal's structure and ground state.", "r²SCAN binds monovalent Cu in oxides too weakly against divalent Cu and the metal, by about 0.1 eV for each Cu atom in our test against measurement. So it makes Cu₂O unstable against CuO and Cu, though the real one is stable.", "r²SCAN+U can choose the wrong magnetic order, or give one to a crystal that really has none.", "With a U, an order of the d orbitals can distort a crystal far more than it really does."], "caution": "Some of these results are doubtful; see the notes after them.", "values": {"lines_allowed_by_symmetry": 30, "strongest_line_cm-1": null, "strongest_line_percent_of_area": null, "strongest_line_efficiency_1e-9_per_cm_per_sr": null, "total_efficiency_1e-9_per_cm_per_sr": null, "lines": [{"frequency_cm-1": 75, "symmetry": "A", "kinetic_energy_and_motion": "Cu 59%, O 31%"}, {"frequency_cm-1": 78, "symmetry": "A", "kinetic_energy_and_motion": "O 76%; bends P₂O₇ groups"}, {"frequency_cm-1": 132, "symmetry": "A", "kinetic_energy_and_motion": "O 52%, Fe 33%"}, {"frequency_cm-1": 148, "symmetry": "A", "kinetic_energy_and_motion": "O 45%, Fe 29%, Cu 20%"}, {"frequency_cm-1": 161, "symmetry": "A", "kinetic_energy_and_motion": "Fe 43%, Cu 30%, O 19%"}, {"frequency_cm-1": 179, "symmetry": "A", "kinetic_energy_and_motion": "Cu 49%, O 32%"}, {"frequency_cm-1": 197, "symmetry": "A", "kinetic_energy_and_motion": "O 87%; turns P₂O₇ groups"}, {"frequency_cm-1": 209, "symmetry": "A", "kinetic_energy_and_motion": "O 70%, Fe 25%; bends P₂O₇ groups"}, {"frequency_cm-1": 245, "symmetry": "A", "kinetic_energy_and_motion": "O 63%; stretches Cu–O"}, {"frequency_cm-1": 299, "symmetry": "A", "kinetic_energy_and_motion": "O 56%, Cu 19%, Fe 16%"}, {"frequency_cm-1": 344, "symmetry": "A", "kinetic_energy_and_motion": "O 86%; bends P₂O₇ groups"}, {"frequency_cm-1": 366, "symmetry": "A", "kinetic_energy_and_motion": "O 86%; bends P₂O₇ groups"}, {"frequency_cm-1": 368, "symmetry": "A", "kinetic_energy_and_motion": "O 70%"}, {"frequency_cm-1": 376, "symmetry": "A", "kinetic_energy_and_motion": "O 70%, Fe 24%; stretches Fe–O"}, {"frequency_cm-1": 395, "symmetry": "A", "kinetic_energy_and_motion": "O 81%; bends P₂O₇ groups"}, {"frequency_cm-1": 418, "symmetry": "A", "kinetic_energy_and_motion": "O 85%; bends P₂O₇ groups"}, {"frequency_cm-1": 450, "symmetry": "A", "kinetic_energy_and_motion": "O 98%; bends P₂O₇ groups"}, {"frequency_cm-1": 503, "symmetry": "A", "kinetic_energy_and_motion": "O 68%, P 31%; bends P₂O₇ groups"}, {"frequency_cm-1": 514, "symmetry": "A", "kinetic_energy_and_motion": "O 63%, P 32%; bends P₂O₇ groups"}, {"frequency_cm-1": 528, "symmetry": "A", "kinetic_energy_and_motion": "O 61%, P 34%; bends P₂O₇ groups"}, {"frequency_cm-1": 564, "symmetry": "A", "kinetic_energy_and_motion": "O 76%, P 24%; bends P₂O₇ groups"}, {"frequency_cm-1": 573, "symmetry": "A", "kinetic_energy_and_motion": "O 73%, P 26%; bends P₂O₇ groups"}, {"frequency_cm-1": 714, "symmetry": "A", "kinetic_energy_and_motion": "P 61%, O 39%; stretches P–O symmetrically"}, {"frequency_cm-1": 926, "symmetry": "A", "kinetic_energy_and_motion": "O 85%, P 15%; stretches P–O"}, {"frequency_cm-1": 1010, "symmetry": "A", "kinetic_energy_and_motion": "O 70%, P 30%; stretches P–O"}, {"frequency_cm-1": 1036, "symmetry": "A", "kinetic_energy_and_motion": "O 58%, P 42%; stretches P–O antisymmetrically"}, {"frequency_cm-1": 1060, "symmetry": "A", "kinetic_energy_and_motion": "O 65%, P 35%; stretches P–O"}, {"frequency_cm-1": 1088, "symmetry": "A", "kinetic_energy_and_motion": "O 95%; stretches P–O antisymmetrically"}, {"frequency_cm-1": 1113, "symmetry": "A", "kinetic_energy_and_motion": "O 65%, P 35%; stretches P–O antisymmetrically"}, {"frequency_cm-1": 1141, "symmetry": "A", "kinetic_energy_and_motion": "O 62%, P 38%; stretches P–O antisymmetrically"}], "optical_modes_by_where_symmetry_allows_them": {"Raman and infrared": "30A"}}, "structure": {"cell": {"a": 4.526, "b": 5.246, "c": 5.406, "alpha": 102.56, "beta": 99.16, "gamma": 100.17}, "sites": [["Cu", "1a", 0, 0, 0], ["Fe", "1a", 0.0027, 0.6259, 0.3877], ["P", "1a", 0.4217, 0.5039, 0.9059], ["P", "1a", 0.6048, 0.0837, 0.4915], ["O", "1a", 0.2282, 0.3736, 0.0716], ["O", "1a", 0.2493, 0.6463, 0.7397], ["O", "1a", 0.2993, 0.9255, 0.317], ["O", "1a", 0.5215, 0.2576, 0.7369], ["O", "1a", 0.7271, 0.6868, 0.0622], ["O", "1a", 0.7797, 0.2564, 0.3498], ["O", "1a", 0.8006, 0.9114, 0.6102]], "relaxed_in": "r²SCAN+U (U = 2.5 eV on Fe)", "starting_structure": "a calculated one from the Open Quantum Materials Database"}, "ground_state": {"method": "r²SCAN+U", "program": "dft", "energy_above_hull_meV_per_atom": 20, "magnetic_order": "antiferromagnetic"}, "notes_on_the_results": {"notes": ["No program here can calculate the response to a field of this crystal in r²SCAN+U.", "In its harmonic spectrum, by frozen waves, a mode at Γ or on the zone's boundary is too soft, beside the calculation's noise, to be sure of its frequency or that it's real.", "The remaining notes are on the crystal's structure and ground state.", "The crystal's relaxation began in space group C2 with 11 atoms in the primitive cell, and didn't keep that symmetry.", "The crystal has moments on Cu, which has no U, and in our tests on such compounds so narrow a gap in r²SCAN+U was typically a seventh of HSE06's."]}, "run_times": {"this_property": ["r²SCAN+U finite-difference Γ-point phonons with their ground state (22 atoms, 180 k-points, spin-polarised): 61 min on 16 vCPUs (Intel Xeon)."]}}